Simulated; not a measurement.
{"formula": "LiCrGe2O6", "space_group": "P2_1/c", "property": "magnetic ground state among collinear orders", "method": {"name": "r²SCAN+U (U = 1 eV on Cr)", "program": "dft", "known_error": "On oxides and halides with a U in our tests, it told rightly whether a magnet has a net moment or is an antiferromagnet in 158 of 184, missed measured ordered moments by 0.3 μB on average, and gave an order to 10 of 11 that really have none. Its competing phases and elements may have used any of our builds. Put on one zero, their energies agreed within 0.13 meV per atom in nine of ten, but about one magnetic run in fifty ended in another state."}, "notes": ["The moments are spins alone, and a site's is that within a sphere whose radius is about 0.4 of its atom's shortest bond.", "In our tests on oxides, the gap in r²SCAN with a U missed measured ones by 0.5 eV on average, and was about as often too wide as too narrow."], "caution": "Some of these results are doubtful; see the notes after them.", "structure": {"cell": {"a": 9.528, "b": 8.738, "c": 5.349, "beta": 103}, "sites": [["Li", "4e", 0.2439, 0.0097, 0.461], ["Cr", "4e", 0.2486, 0.6593, 0.4599], ["Ge", "4e", 0.0548, 0.1588, 0.8259], ["Ge", "4e", 0.4527, 0.1558, 0.2284], ["O", "4e", 0.1126, 0.1863, 0.1603], ["O", "4e", 0.133, 0.5048, 0.2428], ["O", "4e", 0.1359, 0.6679, 0.7403], ["O", "4e", 0.3575, 0.6667, 0.1823], ["O", "4e", 0.3817, 0.2079, 0.4939], ["O", "4e", 0.3855, 0.5257, 0.6713]], "relaxed_in": "r²SCAN+U (U = 1 eV on Cr)", "starting_structure": "a measured one from the Crystallography Open Database"}, "values": {"magnetic_order": "ferromagnetic", "kind_of_order_is_decided_in_this_method": false, "net_moment_μB_per_formula_unit": 3.0, "magnetisation_T": 0.32, "site_moments_μB": {"Cr": 2.39}, "list_of_orders": [{"order": "spins opposed in none of the Cr–Cr pairs at 3.11 Å, none at 5.47 Å and all at 5.59 Å", "energy_meV_per_magnetic_atom": -0.3}, {"order": "parallel spins", "energy_meV_per_magnetic_atom": 0}, {"order": "spins opposed in none of the Cr–Cr pairs at 3.11 Å, all at 5.47 Å and all at 5.59 Å", "energy_meV_per_magnetic_atom": 0.1}, {"order": "spins opposed in none of the Cr–Cr pairs at 3.11 Å, all at 5.47 Å and none at 5.59 Å", "energy_meV_per_magnetic_atom": 0.4}, {"order": "spins opposed in all of the Cr–Cr pairs at 3.11 Å, all at 5.47 Å and all at 5.59 Å", "energy_meV_per_magnetic_atom": 2.5}]}, "measured": ["The measured magnetic order is antiferromagnetic, at low temperature (quoted by Janson et al., arXiv:1402.5054, 2014).", "The measured ordered moment of its Cr atoms is 2.33 μB (quoted by Janson et al., arXiv:1402.5054, 2014).", "A real order can be non-collinear, or repeat over a longer distance than any of the few arrangements that are calculated.", "An ordered moment that is measured by neutrons includes the orbital part, and in an antiferromagnet is lowered by zero-point fluctuations of the spins, while a calculated one is the spin within a sphere.", "Measured: ordered moment 2.33 μB (monoclinic pyroxene, low-temperature, powder, for Cr, neutron diffraction)."], "ground_state": {"method": "r²SCAN+U", "program": "dft", "energy_above_hull_meV_per_atom": 29}, "notes_on_the_results": {"notes": ["By their coarse meshes of k-points, the list's energies can be several meV off.", "The magnetic order is undecided, since the lowest states are too close to rank with confidence. One of them has opposed spins and no net moment, and the values are for another.", "No state is clearly lower than this one, of those found from 15 collinear starts. The list's distances and energies, per Cr, are from rougher runs with fewer k-points, on the structure relaxed from parallel spins. With the full k-points, and relaxed only where that promised a gain, the best other state lies 0.3 meV per Cr lower. That is so slight that parallel spins are shown by convention. The gap depends on the order: in r²SCAN+U and on the same k-points, another state, with opposed spins and no net moment, has a gap that is 0.13 eV wider. In the rougher runs, an opposed order at +2.6 meV per Cr has a gap in r²SCAN+U that is 0.41 eV wider than parallel spins'. The list leaves out further states, from +1.1 up."]}}